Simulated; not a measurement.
{"formula": "C18H15CrNO3", "space_group": "P-1", "property": "band gap", "method": {"name": "HSE06, without phonons or spin–orbit coupling, but for the values that name the coupling", "program": "dft", "known_error": ""}, "notes": ["Coordinates of k are in the reciprocal axes of the conventional cell."], "values": {"band_gap_eV": 3.98, "gap_type": "direct", "valence_top_at": "zone-boundary point k = (−0.5, 0.5, 0.5)", "conduction_bottom_at": "zone-boundary point k = (−0.5, 0.5, 0.5)", "least_direct_gap_eV": 3.98, "band_gap_with_spin_orbit_eV": 3.98}, "structure": {"cell": {"a": 7.853, "b": 10.054, "c": 10.762, "alpha": 92.39, "beta": 110.73, "gamma": 107.06}, "sites": [["N", "2i", 0.0404, 0.3791, 0.2054], ["H", "2i", 0.0699, 0.9368, 0.4097], ["H", "2i", 0.0721, 0.1541, 1.0163], ["H", "2i", 0.1019, 0.6754, 0.0205], ["H", "2i", 0.0969, 0.0255, 0.8231], ["H", "2i", 0.117, 0.8557, 0.6132], ["H", "2i", 0.1569, 0.3247, 0.576], ["H", "2i", 0.1826, 0.8096, 0.8476], ["H", "2i", 0.2481, 0.7647, 0.449], ["H", "2i", 0.2201, 0.5085, 0.0619], ["H", "2i", 0.2597, 0.559, 0.7944], ["H", "2i", 0.2844, 0.3914, 0.8501], ["H", "2i", 0.35, 0.5381, 0.519], ["H", "2i", 0.4333, 0.6547, 0.3543], ["H", "2i", 0.4261, 0.6616, 0.1187], ["H", "2i", 0.4201, 0.3746, 0.2122], ["Cr", "2i", 0.292, 0.9383, 0.2351], ["C", "2i", 0.0058, 0.1729, 0.9147], ["C", "2i", 0.0201, 0.1004, 0.8066], ["C", "2i", 0.0285, 0.7603, 0.6321], ["C", "2i", 0.0636, 0.7353, 0.7633], ["C", "2i", 0.0733, 0.8768, 0.3253], ["C", "2i", 0.0955, 0.7295, 0.1069], ["C", "2i", 0.1221, 0.3393, 0.4718], ["C", "2i", 0.1744, 0.7801, 0.3476], ["C", "2i", 0.1859, 0.4744, 0.3056], ["C", "2i", 0.1878, 0.7059, 0.238], ["C", "2i", 0.2308, 0.4587, 0.4404], ["C", "2i", 0.3004, 0.6036, 0.2661], ["C", "2i", 0.359, 0.0306, 0.1084], ["C", "2i", 0.3459, 0.4902, 0.82], ["C", "2i", 0.3534, 0.5651, 0.1482], ["C", "2i", 0.3786, 0.1107, 0.3365], ["C", "2i", 0.468, 0.075, 0.6944], ["C", "2i", 0.4789, 0.4748, 0.1829], ["O", "2i", 0.3164, 0.0875, 0.6493], ["O", "2i", 0.4058, 0.0954, 0.0324], ["O", "2i", 0.434, 0.2221, 0.4]], "relaxed_in": "r²SCAN+rVV10", "starting_structure": "a measured one from the Crystallography Open Database"}, "ground_state": {"method": "r²SCAN+rVV10", "program": "dft", "energy_above_hull_meV_per_atom": 273, "band_gap_eV": 3.13, "magnetic_order": "none"}, "notes_on_the_results": {"notes": ["The valence bands are as high at the zone-boundary point k = (0.5, 0, −0.5), to within 0.01 eV.", "Spin–orbit coupling doesn't change the gap in r²SCAN on this structure, and so is taken not to change HSE06's.", "The remaining notes are on the crystal's structure and ground state.", "Its volume ends 5% smaller than in the measured structure from which it began. The calculation leaves out thermal and zero-point expansion."]}, "run_times": {"this_property": ["HSE06 single point with band energies (76 atoms, 12 k-points, bands at 6 k-points): 36 s on 32 vCPUs (AMD EPYC).", "r²SCAN single point, 2 runs (76 atoms): 13 s (18 k-points) and 30 s (60 k-points) on 16 vCPUs (Intel Xeon).", "r²SCAN single point with band energies, 2 runs (76 atoms, 18 k-points): 33 s (bands at 30 k-points) and 82 s (bands at 96 k-points) on 16 vCPUs (Intel Xeon).", "r²SCAN+SOC single point with band energies (76 atoms, 18 k-points, with a search for the band edges over many further k-points): 45 s on 16 vCPUs (Intel Xeon).", "Together these used 73 vCPU-minutes.", "Of these, the runs added for a study of the band edges with spin–orbit coupling (methods run: r²SCAN, r²SCAN+SOC) used 54 vCPU-minutes.", "A calculation may also rest on runs that weren't added for it."]}}